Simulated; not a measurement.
{"formula": "Rb2HfF6", "space_group": "P-3m1", "property": "surface energy and band edges", "of": {"face": "(0 1 -1 1)", "termination": "2 F, with F at 1.07 Å beneath it as cut"}, "method": {"name": "r²SCAN on a slab, with HSE06 for the band edges that are marked so", "program": "dft", "known_error": "In our tests on ten faces, ionisation energies were on average 0.4 eV off in HSE06 and 0.8 in r²SCAN, and up to 1.1 and 1.7 too low (MgO), and seven faces' affinities 0.3 and 0.4 eV off on average, and up to 0.9 and 1.2; the surface energy is untested."}, "notes": ["The band edges are the crystal's own, and leave out the face's states in the gap.", "The cut breaks 23.0 Rb–F (2.89 to 3.15 Å) bonds per nm², for the two new faces together.", "The slab is bare and stoichiometric. A learned potential (PET-OMat) chose its cut and starting positions, from which r²SCAN relaxed it, with its middle held. A reconstruction may have been missed.", "The values leave out spin–orbit coupling.", "The remaining notes are on the crystal's structure and ground state.", "The gap of a halide in r²SCAN is typically 25 to 35% too narrow, by our tests."], "caution": "Some of these results are doubtful; see the notes after them.", "structure": {"cell": {"a": 6.106, "c": 4.773}, "sites": [["Rb", "2d", "1/3", "2/3", 0.3032], ["Hf", "1a", 0, 0, 0], ["F", "6i", 0.1584, 0.8416, 0.7698]], "relaxed_in": "r²SCAN", "starting_structure": "a measured one from the Crystallography Open Database", "slab": {"atoms": 45, "thickness_A": 17.7, "surface_cell": {"a": 6.11, "b": 7.75, "gamma": 66.8}}}, "values": {"surface_energy_J_per_m2": 0.2, "ionisation_energy_eV": 9.35, "electron_affinity_eV": 1.17, "ionisation_energy_hse06_eV": 10.47, "electron_affinity_hse06_eV": 0.93, "gap_at_face_eV": 7.95, "filled_surface_states_above_valence_top_eV": 0.23, "tensile_surface_stress_averaged_over_directions_N_per_m": 0.3, "outer_atoms_move_out_from_slab_middle_A": {"F": -0.07}}, "ground_state": {"method": "r²SCAN", "program": "dft", "energy_above_hull_meV_per_atom": 0, "magnetic_order": "none"}, "notes_on_the_results": {"notes": ["The gap is wider than any in our tests, so the band edges may be off by more than in those."]}, "run_times": {"this_property": ["The learned potential PET-OMat, first guess at the structure, which DFT may not use (9 atoms): 7 s on 4 vCPUs (AMD EPYC).", "The learned potential PET-OMat, screening and relaxations of candidate slabs, 3 runs (at most 128 atoms): from 39 s (1 face) to 4.1 min (12 faces) on 16 vCPUs (Intel Xeon), summing to 5.4 min.", "r²SCAN relaxation in a fixed cell, 6 runs (cell with vacuum): from 10 s (27 atoms, 9 k-points, 5 steps) to 31 s (45 atoms, 9 k-points, 6 steps) on 16 vCPUs (AMD EPYC), summing to 1.7 min.", "r²SCAN single point, 8 runs: from 9 s (9 atoms, 96 k-points) to 34 s (27 atoms, 20 k-points, cell with vacuum) on 4 vCPUs (AMD EPYC), summing to 2.4 min.", "r²SCAN single point, 4 runs (cell with vacuum): from 13 s to 25 s (both of those: 45 atoms, 16 k-points) on 16 vCPUs (AMD EPYC), summing to 71 s.", "r²SCAN single point with band energies, 3 runs (cell with vacuum): from 18 s (45 atoms, 16 k-points, bands at 7 k-points) to 32 s (45 atoms, 16 k-points, bands at 13 k-points) on 16 vCPUs (AMD EPYC), summing to 81 s.", "r²SCAN single point with band energies, 2 runs (9 atoms, bands at 1 k-point): 7 s (36 k-points) and 7 s (60 k-points) on 4 vCPUs (AMD EPYC).", "HSE06 single point with band energies (9 atoms, 36 k-points, bands at 1 k-point): 12 s on 16 vCPUs (AMD EPYC).", "HSE06 single point, 3 runs (27 atoms, cell with vacuum): from 11 s to 28 s (both of those: 4 k-points) on 16 vCPUs (AMD EPYC), summing to 62 s.", "Together these used 3.1 vCPU-hours.", "These runs were for 3 cuts of its faces together."]}}